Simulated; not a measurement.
{"material": "amorphous Ge₀.₉Hf₀.₁O₂ on GaN", "family": "amorphous insulators on GaN and silicon carbide", "design": {"channel": "GaN", "host": "Ge", "guest": "Hf", "share": 0.1, "nitrogen": 0}, "what": "one periodic stack of amorphous Ge₀.₉Hf₀.₁O₂ and GaN(0001), with two interfaces", "formula": "Ga120Hf4Ge36H18N120O89", "method": "Quenched from the melt with the learned potential PET-MAD, and partly relaxed in r²SCAN with the channel's inner planes held. The barriers use this stack's line-up, HSE06 edges for the channel, and dielectric-dependent PBE0 edges for the vibrating glass. The channel is two mirrored halves, whose backs are capped with hydrogen and face each other across a gap.", "check_against_measurements": {"summary": "Barriers for holes were compared with 18 photoemission values from three groups, mostly of simple oxides on GaN. A change of insulator within one group's values was 0.63 eV off, against 1.03 eV for predicting no change, but among the metal oxides alone it was hardly better than predicting no change. Barriers for electrons failed the same check (1.6 eV off, no better than no change), and oxynitrides, the interface's own dipole and the other properties are unchecked.", "properties": {"barrier for holes": {"bar": "missed, with an error in a change of 0.63 eV, where 0.5 was allowed and predicting no change gives 1.03", "least_change_taken_as_resolved": "0.65 eV"}}, "failed": {"barrier for electrons": "an error in a change of 1.63 eV, against a bar of 0.50 and 1.60 for predicting no change"}}, "known_limit": "Against 12 measured cases on GaN and SiC, ten of this method's conduction edges were within about 0.8 eV, as often high as low. MgO's was about 3 eV too low, and that of an oxide of Al and Ti 1.5 eV too high. So a change in the barrier for electrons between insulators was no better than predicting none.", "caveats": ["By our own rule, a cell is partly crystallised if its cations' strongest Bragg peak is over half a perfect crystal's. Glassy ones have 0.15 to 0.4 of it, and some lie between.", "The hybrid's gaps of these glasses can miss those of real films by about 2 eV either way. Silica's is 9.9 eV against a measured 8.9 (Afanas'ev and Stesmans, 2000), and MgO's barriers on GaN are 2.3 eV for holes and 0.1 for electrons, against a measured 1.2 and 2.8 (Supardan and colleagues, 2019)."], "quench_ps": 13.8, "partly_crystallised": false, "strongest_bragg_peak_of_the_cations": 0.211, "barriers_ev": {"electrons": 1.228, "holes": 2.372}, "r2scan_gap_at_one_k_point_ev": 2.282, "largest_force_left_ev_angstrom": 0.058, "structure_from_learned_potential": {"lattice_angstrom": [[9.567, 5.524, 0.0], [-9.567, 5.524, 0.0], [0.0, 0.0, 50.025]], "sites_fractional": [["Ga", 0.9923, 0.4991, 0.5593], ["Ga", 0.1625, 0.8314, 0.5619], ["Ga", 0.0029, 0.9954, 0.5627], ["Ga", 0.1682, 0.3348, 0.5593], ["Ga", 0.3326, 0.67, 0.5611], ["Ga", 0.3376, 0.1723, 0.5625], ["Ga", 0.5009, 0.5034, 0.5593], ["Ga", 0.6645, 0.8308, 0.5617], ["Ga", 0.5077, 0.0058, 0.5624], ["Ga", 0.6654, 0.3376, 0.5586], ["Ga", 0.8308, 0.6663, 0.556], ["Ga", 0.8409, 0.1707, 0.5618], ["N", 0.1635, 0.6658, 0.5481], ["N", 0.3352, 0.0002, 0.5506], ["N", 0.1673, 0.1646, 0.5488], ["N", 0.3346, 0.5046, 0.5479], ["N", 0.5016, 0.8374, 0.5484], ["N", 0.4986, 0.3359, 0.5467], ["N", 0.6644, 0.6693, 0.5463], ["N", 0.8347, 0.0003, 0.5503], ["N", 0.6729, 0.171, 0.5488], ["N", 0.83, 0.4996, 0.5455], ["N", 0.0013, 0.8331, 0.5466], ["N", 0.9999, 0.3345, 0.5476], ["Ga", 0.1664, 0.667, 0.5092], ["Ga", 0.3337, 1.0, 0.5103], ["Ga", 0.1669, 0.1655, 0.5096], ["Ga", 0.3337, 0.5011, 0.5089], ["Ga", 0.5004, 0.834, 0.5095], ["Ga", 0.4993, 0.3334, 0.5085], ["Ga", 0.6656, 0.6671, 0.5081], ["Ga", 0.8338, 0.9997, 0.5101], ["Ga", 0.6677, 0.1667, 0.5093], ["Ga", 0.833, 0.4995, 0.5075], ["Ga", 0.0014, 0.8343, 0.5084], ["Ga", 0.9995, 0.3331, 0.5087], ["N", 0.0, 0.5, 0.4962], ["N", 0.1667, 0.8333, 0.4962], ["N", 0.0, 0.0, 0.4962], ["N", 0.1667, 0.3333, 0.4962], ["N", 0.3333, 0.6667, 0.4962], ["N", 0.3333, 0.1667, 0.4962], ["N", 0.5, 0.5, 0.4962], ["N", 0.6667, 0.8333, 0.4962], ["N", 0.5, 0.0, 0.4962], ["N", 0.6667, 0.3333, 0.4962], ["N", 0.8333, 0.6667, 0.4962], ["N", 0.8333, 0.1667, 0.4962], ["Ga", 0.0, 0.5, 0.457], ["Ga", 0.1667, 0.8333, 0.457], ["Ga", 0.0, 0.0, 0.457], ["Ga", 0.1667, 0.3333, 0.457], ["Ga", 0.3333, 0.6667, 0.457], ["Ga", 0.3333, 0.1667, 0.457], ["Ga", 0.5, 0.5, 0.457], ["Ga", 0.6667, 0.8333, 0.457], ["Ga", 0.5, 0.0, 0.457], ["Ga", 0.6667, 0.3333, 0.457], ["Ga", 0.8333, 0.6667, 0.457], ["Ga", 0.8333, 0.1667, 0.457], ["N", 0.1667, 0.6667, 0.4442], ["N", 0.3333, 1.0, 0.4442], ["N", 0.1667, 0.1667, 0.4442], ["N", 0.3333, 0.5, 0.4442], ["N", 0.5, 0.8333, 0.4442], ["N", 0.5, 0.3333, 0.4442], ["N", 0.6667, 0.6667, 0.4442], ["N", 0.8333, 1.0, 0.4442], ["N", 0.6667, 0.1667, 0.4442], ["N", 0.8333, 0.5, 0.4442], ["N", 0.0, 0.8333, 0.4442], ["N", 1.0, 0.3333, 0.4442], ["Ga", 0.1667, 0.6667, 0.4051], ["Ga", 0.3333, 1.0, 0.4051], ["Ga", 0.1667, 0.1667, 0.4051], ["Ga", 0.3333, 0.5, 0.4051], ["Ga", 0.5, 0.8333, 0.4051], ["Ga", 0.5, 0.3333, 0.4051], ["Ga", 0.6667, 0.6667, 0.4051], ["Ga", 0.8333, 1.0, 0.4051], ["Ga", 0.6667, 0.1667, 0.4051], ["Ga", 0.8333, 0.5, 0.4051], ["Ga", 0.0, 0.8333, 0.4051], ["Ga", 1.0, 0.3333, 0.4051], ["N", 0.0, 0.5, 0.3923], ["N", 0.1667, 0.8333, 0.3923], ["N", 0.0, 0.0, 0.3923], ["N", 0.1667, 0.3333, 0.3923], ["N", 0.3333, 0.6667, 0.3923], ["N", 0.3333, 0.1667, 0.3923], ["N", 0.5, 0.5, 0.3923], ["N", 0.6667, 0.8333, 0.3923], ["N", 0.5, 0.0, 0.3923], ["N", 0.6667, 0.3333, 0.3923], ["N", 0.8333, 0.6667, 0.3923], ["N", 0.8333, 0.1667, 0.3923], ["Ga", 0.0, 0.5, 0.3532], ["Ga", 0.1667, 0.8333, 0.3532], ["Ga", 0.0, 0.0, 0.3532], ["Ga", 0.1667, 0.3333, 0.3532], ["Ga", 0.3333, 0.6667, 0.3532], ["Ga", 0.3333, 0.1667, 0.3532], ["Ga", 0.5, 0.5, 0.3532], ["Ga", 0.6667, 0.8333, 0.3532], ["Ga", 0.5, 0.0, 0.3532], ["Ga", 0.6667, 0.3333, 0.3532], ["Ga", 0.8333, 0.6667, 0.3532], ["Ga", 0.8333, 0.1667, 0.3532], ["N", 0.1667, 0.6667, 0.3404], ["N", 0.3333, 1.0, 0.3404], ["N", 0.1667, 0.1667, 0.3404], ["N", 0.3333, 0.5, 0.3404], ["N", 0.5, 0.8333, 0.3404], ["N", 0.5, 0.3333, 0.3404], ["N", 0.6667, 0.6667, 0.3404], ["N", 0.8333, 1.0, 0.3404], ["N", 0.6667, 0.1667, 0.3404], ["N", 0.8333, 0.5, 0.3404], ["N", 0.0, 0.8333, 0.3404], ["N", 1.0, 0.3333, 0.3404], ["H", 0.3333, 1.0, 0.32], ["H", 0.1667, 0.1667, 0.32], ["H", 0.3333, 0.5, 0.32], ["H", 0.5, 0.8333, 0.32], ["H", 0.6667, 0.6667, 0.32], ["H", 0.6667, 0.1667, 0.32], ["H", 0.8333, 0.5, 0.32], ["H", 0.0, 0.8333, 0.32], ["H", 1.0, 0.3333, 0.32], ["Ga", 0.0063, 0.5015, 0.0004], ["Ga", 0.1662, 0.8323, 0.9995], ["Ga", 0.0058, 0.005, 0.0007], ["Ga", 0.1822, 0.337, 0.0024], ["Ga", 0.3384, 0.6672, 0.0025], ["Ga", 0.337, 0.1668, 0.0009], ["Ga", 0.4959, 0.5031, 0.9945], ["Ga", 0.6688, 0.8368, 0.9999], ["Ga", 0.4954, 0.9942, 0.9977], ["Ga", 0.6714, 0.3358, 0.9985], ["Ga", 0.835, 0.6668, 0.0004], ["Ga", 0.8369, 0.1687, 0.0021], ["N", 0.169, 0.6679, 0.0129], ["N", 0.335, 0.9982, 0.013], ["N", 0.1706, 0.1638, 0.0145], ["N", 0.342, 0.5054, 0.015], ["N", 0.5051, 0.839, 0.0133], ["N", 0.5055, 0.3386, 0.0104], ["N", 0.6674, 0.669, 0.0119], ["N", 0.8377, 0.0028, 0.0133], ["N", 0.6648, 0.1643, 0.0113], ["N", 0.8372, 0.4989, 0.013], ["N", 0.0019, 0.8359, 0.0126], ["N", 0.008, 0.3332, 0.0128], ["Ga", 0.167, 0.667, 0.0519], ["Ga", 0.3338, 0.9995, 0.0516], ["Ga", 0.167, 0.1657, 0.0526], ["Ga", 0.3359, 0.5009, 0.0526], ["Ga", 0.5014, 0.8351, 0.0519], ["Ga", 0.5012, 0.3358, 0.0505], ["Ga", 0.6656, 0.6662, 0.0508], ["Ga", 0.8338, 0.9996, 0.0521], ["Ga", 0.665, 0.1658, 0.0511], ["Ga", 0.8335, 0.4996, 0.0517], ["Ga", 0.0004, 0.8337, 0.0516], ["Ga", 0.0016, 0.3336, 0.052], ["N", 0.0, 0.5, 0.0647], ["N", 0.1667, 0.8333, 0.0647], ["N", 0.0, 0.0, 0.0647], ["N", 0.1667, 0.3333, 0.0647], ["N", 0.3333, 0.6667, 0.0647], ["N", 0.3333, 0.1667, 0.0647], ["N", 0.5, 0.5, 0.0647], ["N", 0.6667, 0.8333, 0.0647], ["N", 0.5, 0.0, 0.0647], ["N", 0.6667, 0.3333, 0.0647], ["N", 0.8333, 0.6667, 0.0647], ["N", 0.8333, 0.1667, 0.0647], ["Ga", 0.0, 0.5, 0.1038], ["Ga", 0.1667, 0.8333, 0.1038], ["Ga", 0.0, 0.0, 0.1038], ["Ga", 0.1667, 0.3333, 0.1038], ["Ga", 0.3333, 0.6667, 0.1038], ["Ga", 0.3333, 0.1667, 0.1038], ["Ga", 0.5, 0.5, 0.1038], ["Ga", 0.6667, 0.8333, 0.1038], ["Ga", 0.5, 0.0, 0.1038], ["Ga", 0.6667, 0.3333, 0.1038], ["Ga", 0.8333, 0.6667, 0.1038], ["Ga", 0.8333, 0.1667, 0.1038], ["N", 0.1667, 0.6667, 0.1166], ["N", 0.3333, 1.0, 0.1166], ["N", 0.1667, 0.1667, 0.1166], ["N", 0.3333, 0.5, 0.1166], ["N", 0.5, 0.8333, 0.1166], ["N", 0.5, 0.3333, 0.1166], ["N", 0.6667, 0.6667, 0.1166], ["N", 0.8333, 1.0, 0.1166], ["N", 0.6667, 0.1667, 0.1166], ["N", 0.8333, 0.5, 0.1166], ["N", 0.0, 0.8333, 0.1166], ["N", 1.0, 0.3333, 0.1166], ["Ga", 0.1667, 0.6667, 0.1558], ["Ga", 0.3333, 1.0, 0.1558], ["Ga", 0.1667, 0.1667, 0.1558], ["Ga", 0.3333, 0.5, 0.1558], ["Ga", 0.5, 0.8333, 0.1558], ["Ga", 0.5, 0.3333, 0.1558], ["Ga", 0.6667, 0.6667, 0.1558], ["Ga", 0.8333, 1.0, 0.1558], ["Ga", 0.6667, 0.1667, 0.1558], ["Ga", 0.8333, 0.5, 0.1558], ["Ga", 0.0, 0.8333, 0.1558], ["Ga", 1.0, 0.3333, 0.1558], ["N", 0.0, 0.5, 0.1685], ["N", 0.1667, 0.8333, 0.1685], ["N", 0.0, 0.0, 0.1685], ["N", 0.1667, 0.3333, 0.1685], ["N", 0.3333, 0.6667, 0.1685], ["N", 0.3333, 0.1667, 0.1685], ["N", 0.5, 0.5, 0.1685], ["N", 0.6667, 0.8333, 0.1685], ["N", 0.5, 0.0, 0.1685], ["N", 0.6667, 0.3333, 0.1685], ["N", 0.8333, 0.6667, 0.1685], ["N", 0.8333, 0.1667, 0.1685], ["Ga", 0.0, 0.5, 0.2077], ["Ga", 0.1667, 0.8333, 0.2077], ["Ga", 0.0, 0.0, 0.2077], ["Ga", 0.1667, 0.3333, 0.2077], ["Ga", 0.3333, 0.6667, 0.2077], ["Ga", 0.3333, 0.1667, 0.2077], ["Ga", 0.5, 0.5, 0.2077], ["Ga", 0.6667, 0.8333, 0.2077], ["Ga", 0.5, 0.0, 0.2077], ["Ga", 0.6667, 0.3333, 0.2077], ["Ga", 0.8333, 0.6667, 0.2077], ["Ga", 0.8333, 0.1667, 0.2077], ["N", 0.1667, 0.6667, 0.2205], ["N", 0.3333, 1.0, 0.2205], ["N", 0.1667, 0.1667, 0.2205], ["N", 0.3333, 0.5, 0.2205], ["N", 0.5, 0.8333, 0.2205], ["N", 0.5, 0.3333, 0.2205], ["N", 0.6667, 0.6667, 0.2205], ["N", 0.8333, 1.0, 0.2205], ["N", 0.6667, 0.1667, 0.2205], ["N", 0.8333, 0.5, 0.2205], ["N", 0.0, 0.8333, 0.2205], ["N", 1.0, 0.3333, 0.2205], ["H", 0.3333, 1.0, 0.2409], ["H", 0.1667, 0.1667, 0.2409], ["H", 0.3333, 0.5, 0.2409], ["H", 0.5, 0.8333, 0.2409], ["H", 0.6667, 0.6667, 0.2409], ["H", 0.6667, 0.1667, 0.2409], ["H", 0.8333, 0.5, 0.2409], ["H", 0.0, 0.8333, 0.2409], ["H", 1.0, 0.3333, 0.2409], ["Ge", 0.574, 0.8402, 0.8748], ["O", 0.2299, 0.3355, 0.788], ["O", 0.2187, 0.2009, 0.6898], ["Ge", 0.8526, 0.3423, 0.951], ["O", 0.7656, 0.3053, 0.6363], ["O", 0.631, 0.7874, 0.5979], ["O", 0.96, 0.0518, 0.7191], ["O", 0.9561, 0.488, 0.5952], ["O", 0.2942, 0.9496, 0.7573], ["Hf", 0.4964, 0.8282, 0.6255], ["O", 0.948, 0.1056, 0.8256], ["O", 0.1961, 0.066, 0.7955], ["Ge", 0.3139, 0.2454, 0.7982], ["Ge", 0.9581, 0.794, 0.6128], ["Ge", 0.7845, 0.3805, 0.8031], ["Ge", 0.5728, 0.367, 0.9075], ["O", 0.3616, 0.2908, 0.831], ["O", 0.3809, 0.2031, 0.5978], ["O", 0.9942, 0.9133, 0.8825], ["Ge", 0.8004, 0.3289, 0.8856], ["Ge", 0.6106, 0.6026, 0.7267], ["O", 0.6979, 0.3305, 0.9611], ["Ge", 0.0518, 0.3068, 0.6199], ["O", 0.7932, 0.7966, 0.9262], ["O", 0.5211, 0.7679, 0.9065], ["O", 0.7092, 0.5301, 0.9156], ["O", 0.6998, 0.0452, 0.8161], ["O", 0.746, 0.8049, 0.8084], ["O", 0.007, 0.9591, 0.598], ["O", 0.131, 0.3125, 0.9247], ["O", 0.7333, 0.3293, 0.7704], ["O", 0.5265, 0.1932, 0.7312], ["O", 0.1177, 0.7949, 0.5986], ["Ge", 0.3443, 0.8868, 0.8805], ["O", 0.0118, 0.0576, 0.9638], ["O", 0.5668, 0.0205, 0.5986], ["O", 0.5239, 0.362, 0.8735], ["O", 0.3559, 0.4903, 0.8686], ["O", 0.5367, 0.669, 0.6404], ["Ge", 0.6692, 0.6624, 0.6176], ["O", 0.4762, 0.5802, 0.8013], ["O", 0.6453, 0.2554, 0.9045], ["O", 0.0922, 0.2199, 0.6445], ["O", 0.6916, 0.8954, 0.964], ["O", 0.2872, 0.3456, 0.9727], ["O", 0.8251, 0.7855, 0.6346], ["O", 0.4035, 0.3262, 0.6448], ["Ge", 0.5873, 0.3256, 0.7555], ["O", 0.6537, 0.5928, 0.8469], ["Ge", 0.2441, 0.5549, 0.8587], ["Ge", 0.1704, 0.0275, 0.8876], ["O", 0.8128, 0.6577, 0.5927], ["Ge", 0.2949, 0.97, 0.9469], ["O", 0.0905, 0.4397, 0.8765], ["O", 0.5173, 0.5092, 0.5968], ["O", 0.4975, 0.7717, 0.684], ["O", 0.1722, 0.3467, 0.595], ["O", 0.8558, 0.6629, 0.9645], ["Ge", 0.2547, 0.3037, 0.6613], ["O", 0.3113, 0.4763, 0.6729], ["O", 0.5215, 0.9665, 0.8723], ["O", 0.0888, 0.4613, 0.6356], ["Hf", 0.152, 0.6519, 0.6225], ["Ge", 0.8125, 0.4681, 0.6181], ["O", 0.2669, 0.7191, 0.8672], ["O", 0.2123, 0.5333, 0.8247], ["Ge", 0.2693, 0.5209, 0.7371], ["O", 0.2141, 0.1986, 0.8798], ["O", 0.6505, 0.3127, 0.8285], ["O", 0.8365, 0.5531, 0.8135], ["Ge", 0.3982, 0.8016, 0.7074], ["Hf", 0.3991, 0.762, 0.9365], ["Ge", 0.7249, 0.4847, 0.8427], ["Ge", 0.8459, 0.1856, 0.8331], ["O", 0.3185, 0.7763, 0.6437], ["O", 0.5616, 0.5604, 0.9597], ["O", 0.8421, 0.1797, 0.9624], ["O", 0.7276, 0.7775, 0.7342], ["O", 0.2028, 0.034, 0.9223], ["O", 0.2558, 0.6378, 0.7155], ["O", 0.8519, 0.0159, 0.7701], ["Ge", 0.2946, 0.5101, 0.7971], ["O", 0.9138, 0.3728, 0.9158], ["O", 0.4391, 0.5463, 0.7364], ["O", 0.446, 0.9546, 0.9602], ["O", 0.0063, 0.4731, 0.964], ["O", 0.8718, 0.0556, 0.916], ["O", 0.8275, 0.4816, 0.8699], ["Ge", 0.5987, 0.6812, 0.8256], ["O", 0.2668, 0.9774, 0.8676], ["O", 0.3267, 0.7034, 0.5969], ["O", 0.8735, 0.1884, 0.6026], ["O", 0.3333, 0.8924, 0.916], ["Ge", 0.1737, 0.0041, 0.7626], ["O", 0.5075, 0.741, 0.8453], ["Ge", 0.8802, 0.9248, 0.7445], ["O", 0.4679, 0.296, 0.7805], ["Ge", 0.8488, 0.0239, 0.9505], ["O", 0.3792, 0.6615, 0.968], ["O", 0.6517, 0.0021, 0.6433], ["O", 0.5027, 0.9053, 0.735], ["Ge", 0.4236, 0.0118, 0.7325], ["O", 0.4174, 0.318, 0.9229], ["O", 0.661, 0.3537, 0.5952], ["Ge", 0.4837, 0.6126, 0.6739], ["Ge", 0.7111, 0.1414, 0.6217], ["O", 0.6654, 0.4954, 0.6323], ["O", 0.7498, 0.8917, 0.8709], ["O", 0.9553, 0.634, 0.6334], ["Ge", 0.811, 0.9826, 0.8039], ["O", 0.1427, 0.3521, 0.7275], ["O", 0.2227, 0.6103, 0.9208], ["O", 0.2281, 0.1548, 0.743], ["O", 0.1626, 0.8259, 0.9627], ["Ge", 0.851, 0.9061, 0.8988], ["Ge", 0.5002, 0.3561, 0.6146], ["Ge", 0.3597, 0.3351, 0.8637], ["O", 0.9088, 0.3354, 0.8132], ["Ge", 0.1088, 0.4425, 0.9117], ["O", 0.2478, 0.5717, 0.7692], ["Ge", 0.7207, 0.6331, 0.9435], ["Ge", 0.1335, 0.1929, 0.7197], ["O", 0.8182, 0.2065, 0.8669], ["Hf", 0.2374, 0.2304, 0.9412], ["O", 0.6028, 0.5847, 0.6916], ["O", 0.6601, 0.4891, 0.7401], ["O", 0.349, 0.9297, 0.701], ["O", 0.0026, 0.8759, 0.7551], ["O", 0.3251, 0.1256, 0.9642]]}, "structure_after_r2scan": {"lattice_angstrom": [[9.567, 5.524, 0.0], [-9.567, 5.524, 0.0], [0.0, 0.0, 50.025]], "sites_fractional": [["Ga", 0.9915, 0.4979, 0.5595], ["Ga", 0.1617, 0.8305, 0.5622], ["Ga", 0.0024, 0.995, 0.5628], ["Ga", 0.1675, 0.3343, 0.5594], ["Ga", 0.3316, 0.6695, 0.561], ["Ga", 0.3371, 0.1712, 0.5626], ["Ga", 0.5001, 0.5022, 0.5594], ["Ga", 0.6636, 0.8297, 0.5618], ["Ga", 0.507, 0.0049, 0.5623], ["Ga", 0.6649, 0.3368, 0.5588], ["Ga", 0.8301, 0.6656, 0.5562], ["Ga", 0.8399, 0.1696, 0.5618], ["N", 0.1626, 0.6651, 0.5483], ["N", 0.3346, 0.9994, 0.5507], ["N", 0.1668, 0.1643, 0.5489], ["N", 0.3342, 0.5041, 0.548], ["N", 0.5009, 0.8365, 0.5485], ["N", 0.4983, 0.3352, 0.5468], ["N", 0.6636, 0.6682, 0.5465], ["N", 0.834, 0.9994, 0.5503], ["N", 0.6725, 0.1704, 0.5489], ["N", 0.8294, 0.4991, 0.5457], ["N", 0.0008, 0.8324, 0.5468], ["N", 0.9991, 0.3337, 0.5477], ["Ga", 0.1662, 0.6669, 0.5093], ["Ga", 0.3335, 0.9998, 0.5102], ["Ga", 0.1668, 0.1656, 0.5097], ["Ga", 0.3337, 0.5011, 0.509], ["Ga", 0.5003, 0.8339, 0.5095], ["Ga", 0.4993, 0.3334, 0.5085], ["Ga", 0.6655, 0.667, 0.5081], ["Ga", 0.8337, 0.9997, 0.51], ["Ga", 0.6677, 0.1668, 0.5093], ["Ga", 0.833, 0.4995, 0.5076], ["Ga", 0.0013, 0.8343, 0.5085], ["Ga", 0.9995, 0.3331, 0.5088], ["N", 0.0, 0.5, 0.4962], ["N", 0.1667, 0.8333, 0.4962], ["N", 0.0, 0.0, 0.4962], ["N", 0.1667, 0.3333, 0.4962], ["N", 0.3333, 0.6667, 0.4962], ["N", 0.3333, 0.1667, 0.4962], ["N", 0.5, 0.5, 0.4962], ["N", 0.6667, 0.8333, 0.4962], ["N", 0.5, 0.0, 0.4962], ["N", 0.6667, 0.3333, 0.4962], ["N", 0.8333, 0.6667, 0.4962], ["N", 0.8333, 0.1667, 0.4962], ["Ga", 0.0, 0.5, 0.457], ["Ga", 0.1667, 0.8333, 0.457], ["Ga", 0.0, 0.0, 0.457], ["Ga", 0.1667, 0.3333, 0.457], ["Ga", 0.3333, 0.6667, 0.457], ["Ga", 0.3333, 0.1667, 0.457], ["Ga", 0.5, 0.5, 0.457], ["Ga", 0.6667, 0.8333, 0.457], ["Ga", 0.5, 0.0, 0.457], ["Ga", 0.6667, 0.3333, 0.457], ["Ga", 0.8333, 0.6667, 0.457], ["Ga", 0.8333, 0.1667, 0.457], ["N", 0.1667, 0.6667, 0.4442], ["N", 0.3333, 1.0, 0.4442], ["N", 0.1667, 0.1667, 0.4442], ["N", 0.3333, 0.5, 0.4442], ["N", 0.5, 0.8333, 0.4442], ["N", 0.5, 0.3333, 0.4442], ["N", 0.6667, 0.6667, 0.4442], ["N", 0.8333, 1.0, 0.4442], ["N", 0.6667, 0.1667, 0.4442], ["N", 0.8333, 0.5, 0.4442], ["N", 0.0, 0.8333, 0.4442], ["N", 1.0, 0.3333, 0.4442], ["Ga", 0.1667, 0.6667, 0.4051], ["Ga", 0.3333, 1.0, 0.4051], ["Ga", 0.1667, 0.1667, 0.4051], ["Ga", 0.3333, 0.5, 0.4051], ["Ga", 0.5, 0.8333, 0.4051], ["Ga", 0.5, 0.3333, 0.4051], ["Ga", 0.6667, 0.6667, 0.4051], ["Ga", 0.8333, 1.0, 0.4051], ["Ga", 0.6667, 0.1667, 0.4051], ["Ga", 0.8333, 0.5, 0.4051], ["Ga", 0.0, 0.8333, 0.4051], ["Ga", 1.0, 0.3333, 0.4051], ["N", 0.0, 0.5, 0.3923], ["N", 0.1667, 0.8333, 0.3923], ["N", 0.0, 0.0, 0.3923], ["N", 0.1667, 0.3333, 0.3923], ["N", 0.3333, 0.6667, 0.3923], ["N", 0.3333, 0.1667, 0.3923], ["N", 0.5, 0.5, 0.3923], ["N", 0.6667, 0.8333, 0.3923], ["N", 0.5, 0.0, 0.3923], ["N", 0.6667, 0.3333, 0.3923], ["N", 0.8333, 0.6667, 0.3923], ["N", 0.8333, 0.1667, 0.3923], ["Ga", 0.0, 0.5, 0.3532], ["Ga", 0.1667, 0.8333, 0.3532], ["Ga", 0.0, 0.0, 0.3532], ["Ga", 0.1667, 0.3333, 0.3532], ["Ga", 0.3333, 0.6667, 0.3532], ["Ga", 0.3333, 0.1667, 0.3532], ["Ga", 0.5, 0.5, 0.3532], ["Ga", 0.6667, 0.8333, 0.3532], ["Ga", 0.5, 0.0, 0.3532], ["Ga", 0.6667, 0.3333, 0.3532], ["Ga", 0.8333, 0.6667, 0.3532], ["Ga", 0.8333, 0.1667, 0.3532], ["N", 0.1667, 0.6667, 0.3404], ["N", 0.3333, 1.0, 0.3404], ["N", 0.1667, 0.1667, 0.3404], ["N", 0.3333, 0.5, 0.3404], ["N", 0.5, 0.8333, 0.3404], ["N", 0.5, 0.3333, 0.3404], ["N", 0.6667, 0.6667, 0.3404], ["N", 0.8333, 1.0, 0.3404], ["N", 0.6667, 0.1667, 0.3404], ["N", 0.8333, 0.5, 0.3404], ["N", 0.0, 0.8333, 0.3404], ["N", 1.0, 0.3333, 0.3404], ["H", 0.3333, 1.0, 0.32], ["H", 0.1667, 0.1667, 0.32], ["H", 0.3333, 0.5, 0.32], ["H", 0.5, 0.8333, 0.32], ["H", 0.6667, 0.6667, 0.32], ["H", 0.6667, 0.1667, 0.32], ["H", 0.8333, 0.5, 0.32], ["H", 0.0, 0.8333, 0.32], ["H", 1.0, 0.3333, 0.32], ["Ga", 0.0003, 0.4982, 0.0002], ["Ga", 0.1639, 0.8288, 0.9992], ["Ga", 0.0034, 0.0041, 0.001], ["Ga", 0.1755, 0.3356, 0.0026], ["Ga", 0.3362, 0.6648, 0.0019], ["Ga", 0.3315, 0.1627, 0.0007], ["Ga", 0.499, 0.5036, 0.9971], ["Ga", 0.6668, 0.8347, 0.0005], ["Ga", 0.4906, 0.9919, 0.9967], ["Ga", 0.6654, 0.332, 0.9995], ["Ga", 0.8324, 0.6674, 0.9994], ["Ga", 0.8326, 0.1671, 0.0028], ["N", 0.1656, 0.6641, 0.0125], ["N", 0.3316, 0.9956, 0.0127], ["N", 0.1682, 0.1638, 0.0145], ["N", 0.3398, 0.5026, 0.0147], ["N", 0.5023, 0.8377, 0.0128], ["N", 0.4993, 0.3339, 0.011], ["N", 0.6668, 0.6684, 0.0126], ["N", 0.8356, 0.002, 0.0135], ["N", 0.6605, 0.1611, 0.0118], ["N", 0.8327, 0.4992, 0.0125], ["N", 0.0002, 0.8345, 0.0121], ["N", 0.0031, 0.3322, 0.0131], ["Ga", 0.1665, 0.6665, 0.0517], ["Ga", 0.3336, 0.9991, 0.0515], ["Ga", 0.167, 0.1659, 0.0526], ["Ga", 0.3355, 0.5009, 0.0526], ["Ga", 0.5008, 0.8351, 0.0516], ["Ga", 0.4998, 0.3343, 0.0509], ["Ga", 0.6662, 0.6665, 0.0514], ["Ga", 0.8336, 0.9997, 0.0523], ["Ga", 0.664, 0.165, 0.0514], ["Ga", 0.8331, 0.5001, 0.0515], ["Ga", 0.0001, 0.8334, 0.0514], ["Ga", 0.0011, 0.3338, 0.0522], ["N", 0.0, 0.5, 0.0647], ["N", 0.1667, 0.8333, 0.0647], ["N", 0.0, 0.0, 0.0647], ["N", 0.1667, 0.3333, 0.0647], ["N", 0.3333, 0.6667, 0.0647], ["N", 0.3333, 0.1667, 0.0647], ["N", 0.5, 0.5, 0.0647], ["N", 0.6667, 0.8333, 0.0647], ["N", 0.5, 0.0, 0.0647], ["N", 0.6667, 0.3333, 0.0647], ["N", 0.8333, 0.6667, 0.0647], ["N", 0.8333, 0.1667, 0.0647], ["Ga", 0.0, 0.5, 0.1038], ["Ga", 0.1667, 0.8333, 0.1038], ["Ga", 0.0, 0.0, 0.1038], ["Ga", 0.1667, 0.3333, 0.1038], ["Ga", 0.3333, 0.6667, 0.1038], ["Ga", 0.3333, 0.1667, 0.1038], ["Ga", 0.5, 0.5, 0.1038], ["Ga", 0.6667, 0.8333, 0.1038], ["Ga", 0.5, 0.0, 0.1038], ["Ga", 0.6667, 0.3333, 0.1038], ["Ga", 0.8333, 0.6667, 0.1038], ["Ga", 0.8333, 0.1667, 0.1038], ["N", 0.1667, 0.6667, 0.1166], ["N", 0.3333, 1.0, 0.1166], ["N", 0.1667, 0.1667, 0.1166], ["N", 0.3333, 0.5, 0.1166], ["N", 0.5, 0.8333, 0.1166], ["N", 0.5, 0.3333, 0.1166], ["N", 0.6667, 0.6667, 0.1166], ["N", 0.8333, 1.0, 0.1166], ["N", 0.6667, 0.1667, 0.1166], ["N", 0.8333, 0.5, 0.1166], ["N", 0.0, 0.8333, 0.1166], ["N", 1.0, 0.3333, 0.1166], ["Ga", 0.1667, 0.6667, 0.1558], ["Ga", 0.3333, 1.0, 0.1558], ["Ga", 0.1667, 0.1667, 0.1558], ["Ga", 0.3333, 0.5, 0.1558], ["Ga", 0.5, 0.8333, 0.1558], ["Ga", 0.5, 0.3333, 0.1558], ["Ga", 0.6667, 0.6667, 0.1558], ["Ga", 0.8333, 1.0, 0.1558], ["Ga", 0.6667, 0.1667, 0.1558], ["Ga", 0.8333, 0.5, 0.1558], ["Ga", 0.0, 0.8333, 0.1558], ["Ga", 1.0, 0.3333, 0.1558], ["N", 0.0, 0.5, 0.1685], ["N", 0.1667, 0.8333, 0.1685], ["N", 0.0, 0.0, 0.1685], ["N", 0.1667, 0.3333, 0.1685], ["N", 0.3333, 0.6667, 0.1685], ["N", 0.3333, 0.1667, 0.1685], ["N", 0.5, 0.5, 0.1685], ["N", 0.6667, 0.8333, 0.1685], ["N", 0.5, 0.0, 0.1685], ["N", 0.6667, 0.3333, 0.1685], ["N", 0.8333, 0.6667, 0.1685], ["N", 0.8333, 0.1667, 0.1685], ["Ga", 0.0, 0.5, 0.2077], ["Ga", 0.1667, 0.8333, 0.2077], ["Ga", 0.0, 0.0, 0.2077], ["Ga", 0.1667, 0.3333, 0.2077], ["Ga", 0.3333, 0.6667, 0.2077], ["Ga", 0.3333, 0.1667, 0.2077], ["Ga", 0.5, 0.5, 0.2077], ["Ga", 0.6667, 0.8333, 0.2077], ["Ga", 0.5, 0.0, 0.2077], ["Ga", 0.6667, 0.3333, 0.2077], ["Ga", 0.8333, 0.6667, 0.2077], ["Ga", 0.8333, 0.1667, 0.2077], ["N", 0.1667, 0.6667, 0.2205], ["N", 0.3333, 1.0, 0.2205], ["N", 0.1667, 0.1667, 0.2205], ["N", 0.3333, 0.5, 0.2205], ["N", 0.5, 0.8333, 0.2205], ["N", 0.5, 0.3333, 0.2205], ["N", 0.6667, 0.6667, 0.2205], ["N", 0.8333, 1.0, 0.2205], ["N", 0.6667, 0.1667, 0.2205], ["N", 0.8333, 0.5, 0.2205], ["N", 0.0, 0.8333, 0.2205], ["N", 1.0, 0.3333, 0.2205], ["H", 0.3333, 1.0, 0.2409], ["H", 0.1667, 0.1667, 0.2409], ["H", 0.3333, 0.5, 0.2409], ["H", 0.5, 0.8333, 0.2409], ["H", 0.6667, 0.6667, 0.2409], ["H", 0.6667, 0.1667, 0.2409], ["H", 0.8333, 0.5, 0.2409], ["H", 0.0, 0.8333, 0.2409], ["H", 1.0, 0.3333, 0.2409], ["Ge", 0.544, 0.8262, 0.8742], ["O", 0.2084, 0.3236, 0.7876], ["O", 0.2075, 0.1887, 0.6896], ["Ge", 0.8321, 0.3301, 0.9511], ["O", 0.7646, 0.3034, 0.6366], ["O", 0.6291, 0.7854, 0.5981], ["O", 0.947, 0.0389, 0.7202], ["O", 0.9545, 0.487, 0.5955], ["O", 0.2782, 0.9357, 0.7579], ["Hf", 0.4937, 0.8257, 0.6253], ["O", 0.9231, 0.0895, 0.8269], ["O", 0.1891, 0.0607, 0.7963], ["Ge", 0.2994, 0.2413, 0.7983], ["Ge", 0.9559, 0.7938, 0.613], ["Ge", 0.7455, 0.3544, 0.8058], ["Ge", 0.5407, 0.3416, 0.9087], ["O", 0.349, 0.302, 0.8306], ["O", 0.3779, 0.2021, 0.598], ["O", 0.9644, 0.8879, 0.8838], ["Ge", 0.7555, 0.296, 0.8862], ["Ge", 0.5986, 0.5901, 0.7269], ["O", 0.6779, 0.3126, 0.9625], ["Ge", 0.0494, 0.3057, 0.6199], ["O", 0.7165, 0.7321, 0.9179], ["O", 0.4798, 0.7559, 0.9055], ["O", 0.6893, 0.4843, 0.9207], ["O", 0.6744, 0.0249, 0.8168], ["O", 0.7253, 0.7892, 0.8105], ["O", 0.0038, 0.9581, 0.5982], ["O", 0.0916, 0.2843, 0.9216], ["O", 0.7071, 0.3073, 0.7725], ["O", 0.5079, 0.1789, 0.7322], ["O", 0.1164, 0.7947, 0.599], ["Ge", 0.3171, 0.874, 0.879], ["O", 0.0056, 0.0538, 0.9639], ["O", 0.5641, 0.0193, 0.5987], ["O", 0.4966, 0.3467, 0.8741], ["O", 0.3197, 0.472, 0.8709], ["O", 0.5345, 0.6663, 0.6406], ["Ge", 0.6671, 0.6602, 0.6176], ["O", 0.4549, 0.5735, 0.8001], ["O", 0.5987, 0.2176, 0.9047], ["O", 0.0887, 0.217, 0.6444], ["O", 0.6957, 0.8756, 0.9642], ["O", 0.2475, 0.3395, 0.97], ["O", 0.8221, 0.7836, 0.635], ["O", 0.4012, 0.3209, 0.6453], ["Ge", 0.5702, 0.3131, 0.7559], ["O", 0.6126, 0.5703, 0.8482], ["Ge", 0.2162, 0.5409, 0.8579], ["Ge", 0.14, 0.0095, 0.8873], ["O", 0.811, 0.6578, 0.5929], ["Ge", 0.2831, 0.9683, 0.946], ["O", 0.0565, 0.4229, 0.8741], ["O", 0.5153, 0.5071, 0.597], ["O", 0.4942, 0.7643, 0.6852], ["O", 0.1707, 0.3484, 0.5951], ["O", 0.843, 0.6791, 0.963], ["Ge", 0.2504, 0.2966, 0.6614], ["O", 0.3074, 0.4684, 0.6735], ["O", 0.4928, 0.953, 0.87], ["O", 0.0874, 0.4597, 0.6359], ["Hf", 0.15, 0.6505, 0.6229], ["Ge", 0.8107, 0.4661, 0.6184], ["O", 0.2352, 0.7017, 0.8677], ["O", 0.1899, 0.5212, 0.8237], ["Ge", 0.2566, 0.5083, 0.736], ["O", 0.1814, 0.1776, 0.8774], ["O", 0.6068, 0.2766, 0.8303], ["O", 0.7829, 0.5217, 0.8162], ["Ge", 0.3881, 0.7914, 0.7072], ["Hf", 0.3536, 0.7408, 0.935], ["Ge", 0.6676, 0.4469, 0.8451], ["Ge", 0.8164, 0.1639, 0.8348], ["O", 0.3172, 0.7712, 0.6445], ["O", 0.5427, 0.5336, 0.9614], ["O", 0.8289, 0.1696, 0.9629], ["O", 0.7142, 0.7632, 0.7358], ["O", 0.1793, 0.0218, 0.9219], ["O", 0.2455, 0.6261, 0.7143], ["O", 0.8336, 0.9998, 0.7713], ["Ge", 0.2733, 0.4993, 0.7961], ["O", 0.8782, 0.3476, 0.9154], ["O", 0.4265, 0.5328, 0.7366], ["O", 0.436, 0.9555, 0.959], ["O", 0.9842, 0.4636, 0.9638], ["O", 0.8516, 0.0252, 0.9169], ["O", 0.7801, 0.4482, 0.8711], ["Ge", 0.5715, 0.6649, 0.8258], ["O", 0.2363, 0.9618, 0.8667], ["O", 0.324, 0.703, 0.597], ["O", 0.8712, 0.1871, 0.6029], ["O", 0.3074, 0.8827, 0.9147], ["Ge", 0.1613, 0.9943, 0.7635], ["O", 0.4758, 0.7209, 0.8454], ["Ge", 0.8664, 0.9124, 0.7456], ["O", 0.4552, 0.2996, 0.7809], ["Ge", 0.8409, 0.019, 0.9514], ["O", 0.3702, 0.6626, 0.9671], ["O", 0.6466, 0.9999, 0.6436], ["O", 0.4864, 0.8909, 0.7359], ["Ge", 0.4077, 0.9975, 0.7332], ["O", 0.3835, 0.3057, 0.9212], ["O", 0.6595, 0.3523, 0.5955], ["Ge", 0.4791, 0.6066, 0.6738], ["Ge", 0.7079, 0.1392, 0.6218], ["O", 0.6631, 0.4932, 0.6327], ["O", 0.7209, 0.8819, 0.8709], ["O", 0.9531, 0.6319, 0.6337], ["Ge", 0.789, 0.9659, 0.8049], ["O", 0.1305, 0.3387, 0.7268], ["O", 0.1818, 0.5804, 0.9208], ["O", 0.215, 0.1426, 0.7432], ["O", 0.1612, 0.8155, 0.9622], ["Ge", 0.8153, 0.8752, 0.8984], ["Ge", 0.4985, 0.354, 0.6148], ["Ge", 0.3306, 0.3221, 0.8642], ["O", 0.8753, 0.3183, 0.8167], ["Ge", 0.0725, 0.4165, 0.9089], ["O", 0.2299, 0.56, 0.7676], ["Ge", 0.6959, 0.6119, 0.9432], ["Ge", 0.1211, 0.1792, 0.7194], ["O", 0.786, 0.1781, 0.8689], ["Hf", 0.2041, 0.2162, 0.941], ["O", 0.5962, 0.5765, 0.6918], ["O", 0.6473, 0.4753, 0.7401], ["O", 0.3365, 0.9183, 0.7013], ["O", 0.9886, 0.8662, 0.7575], ["O", 0.3034, 0.1192, 0.964]]}, "definitions": "The barrier for holes is the channel's valence edge less the insulator's, and that for electrons is the insulator's conduction edge less the channel's. By our own rule, the glass's valence edge passes over one filled level for every 20 anions, which in oxides usually puts it 0.2 to 0.7 eV under the highest, and with nitrogen can put it further. Its conduction edge passes over up to as many empty levels that are spread over fewer than ten atoms.", "run_times": ["r²SCAN and HSE06 on the channel's crystal (4 atoms): 11 s on 16 vCPUs (Intel Xeon).", "melt, quench and vibrations of the glass with PET-MAD, 6 runs (114 atoms): 2,131 to 3,121 s each on 4 vCPUs (AMD EPYC).", "r²SCAN relaxation of the glass in the DFT code, 6 runs (114 atoms): 159 to 600 s each on 16 vCPUs (AMD EPYC, Intel Xeon).", "levels of the glass in the DFT code, once with HSE06 and twice with dielectric-dependent PBE0, 6 runs (114 atoms): 840 to 1,752 s each on 16 vCPUs (Intel Xeon).", "melt and quench of the insulator on the channel with PET-MAD, 10 runs (297 atoms): 1,336 to 2,138 s each on 16 vCPUs (AMD EPYC).", "r²SCAN relaxation of the stack in the DFT code, 10 runs (387 atoms): 383 to 816 s each on 16 vCPUs (AMD EPYC, Intel Xeon)."]}